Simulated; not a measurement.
{"step": "Ge–H → bare Ge + H in a nearby bond", "site": "a dangling bond on Ge, backed by two Ge and one Si", "place": "0.5 Å into the Si₀.₂₅Ge₀.₇₅ from interface 2, relaxed Si₀.₂₅Ge₀.₇₅(001) under SiO₂", "stack": "SiO₂ on relaxed Si₀.₂₅Ge₀.₇₅(001)", "series": ["H that leaves one passivated site, to end in a nearby bond (at H109, a dangling bond on Ge, backed by two Ge and one Si) in a stack of SiO₂ on relaxed Si₀.₂₅Ge₀.₇₅(001), by the charge", "the step X–H → bare X + H in a nearby bond (X is the site's own atom), at the dangling bonds in a stack of SiO₂ on relaxed Si₀.₂₅Ge₀.₇₅(001)"], "model": "The clean cell has 212 atoms and is 11.2 × 11.2 Å in the plane. It repeats 18 Å of Si₀.₂₅Ge₀.₇₅ and 12 Å of amorphous SiO₂, with no vacuum. In the plane the Si₀.₂₅Ge₀.₇₅ has r²SCAN's lattice constant (a = 5.611 Å). The alloy is ordered, but its atoms that bond to the film's anions are all Si, and those that bear H are Ge. Its band edges are those of a 16-atom cell of another order, which in r²SCAN lay within 0.06 eV (about 10% of the gap) of the mean of six random 64-atom ones. The film is one small, fully bonded network of about 2.2 g/cm³, which stands in for the glass. The channel's atoms with one, two and three bonds to O number 5, 2 and 1 at interface 1, and 4, 3 and 2 at interface 2. The cell has the bonds of a model of SiO₂ on relaxed Si₀.₅Ge₀.₅(001). That is one of 48 networks that were annealed by switching bonds under a model of springs, with four H atoms on chosen sorts of site. The learned potential PET-MAD relaxed the lowest, and r²SCAN chose among eight for a low energy, a clean gap, a small field in the channel and a usual density. The cell was aged until 47 anneals and pushes with PET-MAD proposed nothing that r²SCAN put 0.01 eV lower. r²SCAN then relaxed its atoms and its period. A real interface has many local structures, and this is only one. The alloy's order has two planes of pure Ge and two of half Ge in turn, which a trend with depth will follow.", "method": "Plane-wave PAW DFT in our DFT code, with waves that fade out about a cutoff of 510 eV and end at 561, the one k-point (¼, ¼, ¼) and 0.01 eV of Gaussian smearing. A model of springs sketched routes for this step, with its possible partners and the sides from which they meet. A learned potential followed those, and proposed 4 routes. The meta-GGA r²SCAN took a single point at each one's top, and relaxed the ends of each, with all atoms free in a fixed lattice. It ran a climbing-image nudged elastic band of five inner images on 3 of them, and the one with about the lowest top is given, with a preference for the named bonds and for low ends. The screened hybrid HSE06 then relaxed that route's ends and band again. The values in the double range-separated hybrid HISS are single points on HSE06's structures. The values in the GGA RPBE are single points on r²SCAN's structures. The periodic images of each stage's fitted dipole are removed by this study's own model of layered dielectrics. Every functional's start, top and end were solved with a search for lower electronic states. This is one step at one site of one model, and another mechanism can be lower. The energies have no vibrations, tunnelling or temperature.", "known_errors": "Against 10 measured activation energies of H₂'s reaction with dangling bonds and of the H's loss, with zero-point terms, HSE06 was 0.35 eV off on average (16% of their size). That missed our marks, but beat predicting no change between like cases. The others' mean misses were: HISS 0.36 eV (17%), r²SCAN 0.39 eV (18%). At the Si and Ge of a channel, its barriers counted from H₂ in the gas were on average 0.33 eV too low (21%), and its energies to free an H atom 0.48 eV too high (18%). Some of the measured barriers count from H₂ dissolved in the oxide, which could move that first error by 0.1 eV (6%) either way. Those are all in Si, SiGe, SiC or SiO₂, and no other material's, passivant's or step's energy was checked. In 162 cases drawn at random, a wider search from another seed found a top over 0.1 eV lower in r²SCAN for 11, by up to 1.05 eV (65% of its barrier). In 124 cases, VASP's r²SCAN barrier on the same structures differed by 0.01 eV on average (0.9%).", "notes": ["In HSE06 the path passes a well of at least 0.21 eV, so it is more than one step, and only one of its tops was climbed.", "In r²SCAN the path passes a well of at least 0.32 eV, so it is more than one step, and only one of its tops was climbed."], "conventions": "The reaction energy is the end's less the start's. Each is this route's own local minimum, with the reactants or the products side by side, and their lowest form can lie well under it. Atoms keep their numbers in the clean stack, but for added ones and the site's own H, which follow those, and z runs across the layers. Each near atom is given in one periodic image, so a bond may cross the cell's edge. An IAO charge is an atom's charge in our DFT code's intrinsic atomic orbitals.", "bonds_in_HSE06": {"broken": ["Si2–Ge12", "Ge3–H213"], "formed": ["Si2–H213", "Ge12–H213"]}, "barrier_eV": {"HSE06": 2.12, "HISS": 2.39, "r²SCAN": 2.04, "RPBE": 1.78}, "reverse_barrier_eV": {"HSE06": 0.72, "HISS": 0.82, "r²SCAN": 0.71, "RPBE": 0.6}, "reaction_energy_eV": {"HSE06": 1.4, "HISS": 1.57, "r²SCAN": 1.33, "RPBE": 1.19}, "agreement_of_the_functionals": {"spread_of_the_barrier": "0.61 eV, or 29% of HSE06's barrier", "all_give_the_reaction_energy_one_sign": true}, "paths": {"HSE06": {"distance_along_it_angstrom": [0.0, 1.16, 2.22, 3.23, 4.4, 5.07, 5.85], "uncorrected_energy_eV": [0.0, 1.08, 1.39, 1.18, 2.12, 1.6, 1.41], "lengths_angstrom": {"Si2–Ge12": [2.43, 2.46, 2.41, 2.42, 2.64, 3.03, 3.27], "Si2–H213": [4.26, 3.19, 2.93, 3.08, 2.03, 1.6, 1.55], "Ge3–H213": [1.53, 1.51, 1.71, 1.82, 2.42, 2.89, 3.35], "Ge12–H213": [3.26, 2.31, 1.68, 1.63, 1.59, 1.72, 1.8]}}, "r²SCAN": {"distance_along_it_angstrom": [0.0, 0.98, 1.94, 3.01, 3.48, 4.5, 5.82], "uncorrected_energy_eV": [0.0, 0.56, 1.48, 1.16, 1.18, 2.05, 1.33], "lengths_angstrom": {"Si2–Ge12": [2.43, 2.45, 2.42, 2.41, 2.42, 2.64, 3.27], "Si2–H213": [4.27, 3.33, 2.97, 3.06, 2.98, 2.06, 1.55], "Ge3–H213": [1.53, 1.53, 1.61, 1.78, 1.8, 2.44, 3.32], "Ge12–H213": [3.26, 2.58, 1.86, 1.63, 1.65, 1.58, 1.78]}}}, "hydrogen's_vibrations_in_r²SCAN": {"moving_atoms_with_all_others_held": ["H213"], "harmonic_modes_per_cm": {"start": [551, 615, 2104], "top": ["619i", 418, 1851], "end": [537, 705, 1833]}, "zero_point_energy_to_add_eV": {"barrier": {"H": -0.062, "D": -0.044}, "reverse_barrier": {"H": -0.05, "D": -0.035}, "reaction_energy": {"H": -0.012, "D": -0.009}}}, "rates": {"about": "Estimates as (kT/h) exp(−barrier/kT), with any zero-point term above, and with no entropy or tunnelling. They are for atoms that already lie as at that end, so the supply of a reactant isn't in them. A barrier under 0.15 eV has none, nor has a path with no top between its ends, or an end that is held or that lies over a dip. The isotope ratio is from the harmonic partition functions of the modes above. An error of 0.1 eV is a factor of 18 at 125 °C, and of 6 at 400 °C.", "forward at 125 °C": {"log10_per_second": {"HSE06": -13.1, "HISS": -16.5, "r²SCAN": -12.1, "RPBE": -8.8}, "spread_in_decades": 7.7, "rate_over_that_with_D_for_every_moving_H": 1.8}, "forward at 400 °C": {"log10_per_second": {"HSE06": -2.3, "HISS": -4.3, "r²SCAN": -1.7, "RPBE": 0.3}, "spread_in_decades": 4.6, "rate_over_that_with_D_for_every_moving_H": 1.6}, "reverse at 125 °C": {"log10_per_second": {"HSE06": 4.4, "HISS": 3.2, "r²SCAN": 4.6, "RPBE": 6.0}, "spread_in_decades": 2.8, "rate_over_that_with_D_for_every_moving_H": 1.6}, "reverse at 400 °C": {"log10_per_second": {"HSE06": 8.1, "HISS": 7.4, "r²SCAN": 8.2, "RPBE": 9.0}, "spread_in_decades": 1.6, "rate_over_that_with_D_for_every_moving_H": 1.5}}, "electrons_in_HSE06": {"gap of Si₀.₂₅Ge₀.₇₅, eV": 0.83, "start": {"iao_charges": {"H213": -0.04, "Ge3": -0.01, "Si2": 0.57, "Ge12": -0.05}}, "top": {"iao_charges": {"H213": 0.06, "Ge3": -0.18, "Si2": 0.61, "Ge12": -0.02}, "localised orbitals over the valence edge of Si₀.₂₅Ge₀.₇₅": [{"eV": 1.09, "spin": "both", "filling": 0.0, "largest_shares": {"Si2": 0.12, "Ge3": 0.08, "H213": 0.07, "Ge20": 0.06}}]}, "end": {"iao_charges": {"H213": -0.14, "Ge3": -0.23, "Si2": 0.74, "Ge12": 0.18}, "localised orbitals over the valence edge of Si₀.₂₅Ge₀.₇₅": [{"eV": 1.12, "spin": "both", "filling": 0.0, "largest_shares": {"Ge12": 0.17, "H213": 0.08, "Si2": 0.08, "Ge11": 0.04}}]}}, "ends_in_HSE06": {"start": [{"atom": "H213", "bonds_angstrom": {"Ge3": 1.528}}, {"atom": "Ge3", "bonds_angstrom": {"H213": 1.528, "Si108": 2.34, "Ge12": 2.455, "Ge11": 2.476}, "bond_angles_degrees": [98.6, 107.3, 107.6, 107.7, 115.6, 119.0]}, {"atom": "Si2", "bonds_angstrom": {"O168": 1.655, "Ge13": 2.406, "Ge12": 2.426, "Si7": 2.442}, "bond_angles_degrees": [102.5, 109.6, 109.8, 109.8, 111.5, 113.0]}, {"atom": "Ge12", "bonds_angstrom": {"Si2": 2.426, "Ge20": 2.455, "Ge3": 2.455, "Ge17": 2.491}, "bond_angles_degrees": [94.1, 103.0, 109.2, 113.0, 114.1, 120.0]}], "end": [{"atom": "H213", "bonds_angstrom": {"Si2": 1.548, "Ge12": 1.797}, "bond_angles_degrees": [156.2]}, {"atom": "Ge3", "bonds_angstrom": {"Si108": 2.403, "Ge12": 2.476, "Ge11": 2.553}, "bond_angles_degrees": [83.6, 88.8, 99.0]}, {"atom": "Si2", "bonds_angstrom": {"H213": 1.548, "O168": 1.634, "Ge13": 2.372, "Si7": 2.414}, "bond_angles_degrees": [100.2, 104.9, 109.2, 112.6, 114.0, 115.5]}, {"atom": "Ge12", "bonds_angstrom": {"H213": 1.797, "Ge20": 2.466, "Ge3": 2.476, "Ge17": 2.486}, "bond_angles_degrees": [90.8, 97.1, 102.2, 103.3, 110.4, 140.7]}]}, "near_atoms_in_HSE06_angstrom": {"start": {"H213": [-0.35, 2.8, -0.48], "Ge12": [-0.12, 0.18, 1.45], "Si2": [1.78, -0.81, 0.3], "O168": [1.43, -1.25, -1.26], "Ge3": [-1.35, 1.78, 0.06], "Si108": [-2.92, 0.84, -1.41], "Ge20": [1.28, 1.63, 2.86], "O163": [-3.68, -0.07, -0.31], "O211": [-2.51, -0.15, -2.63], "Ge17": [-1.56, -1.23, 2.91], "Si138": [2.15, -1.06, -2.7], "O194": [1.92, 0.48, -3.13], "Si7": [3.66, 0.74, 0.31], "Ge13": [2.65, -2.71, 1.5], "Ge11": [-2.92, 3.0, 1.54], "O111": [2.35, 3.65, 0.03], "O180": [4.44, 0.59, -1.17], "O161": [3.71, -1.47, -2.57], "O172": [-3.96, 1.92, -2.05], "O200": [-2.45, 3.99, -2.25], "Si28": [-0.1, 2.99, 4.32], "Ge21": [3.99, -1.45, 3.16], "Si126": [4.98, -0.8, -1.84], "O110": [0.56, 5.48, 0.02], "O177": [-0.19, 4.2, -3.55], "Si4": [2.01, 5.1, -0.63], "O191": [1.95, 4.92, -2.27]}, "top, those over 0.1 Å from the start": {"H213": [0.0, 0.0, 0.0], "Ge12": [-0.25, 0.26, 1.55], "O168": [1.53, -1.27, -1.23], "Ge3": [-1.09, 2.15, -0.18], "Si108": [-2.82, 0.91, -1.33], "O163": [-3.56, -0.07, -0.26], "Ge11": [-2.89, 2.96, 1.43]}, "end, those over 0.1 Å from the start": {"H213": [0.65, -0.57, 0.77], "Ge12": [-0.56, 0.5, 1.58], "Si2": [2.03, -0.97, 0.21], "O168": [1.62, -1.37, -1.32], "Ge3": [-1.09, 2.13, -0.21], "Si108": [-2.81, 0.9, -1.35], "O163": [-3.58, -0.09, -0.31], "O211": [-2.42, -0.07, -2.61], "Ge17": [-1.65, -1.26, 2.96], "Si138": [2.25, -1.1, -2.78], "Ge13": [2.72, -2.8, 1.54], "Ge11": [-2.84, 2.95, 1.45], "O161": [3.83, -1.42, -2.7], "Si126": [5.05, -0.74, -1.9]}}, "other_routes_in_r²SCAN": ["Its top lies 0.02 eV under the given one's.", "Its top lies 0.03 eV over the given one's."], "run_times": ["r²SCAN relaxation in our DFT code (212 atoms): 55 s on 16 vCPUs (AMD EPYC).", "r²SCAN single point with a search for lower states in our DFT code, 4 runs (212 atoms): 140 to 308 s each on 16 vCPUs (AMD EPYC, AMD EPYC 9755, Intel Xeon).", "sketches of the reaction's routes from a model of springs: 4 s on 2 vCPUs (AMD EPYC).", "searches for saddles and their ends with a learned potential, and not DFT (212 atoms): 37 s on one shared H100.", "r²SCAN single point in our DFT code, 4 runs (212 atoms): 50 to 86 s each on 16 vCPUs (AMD EPYC).", "r²SCAN relaxation of a reaction's end in our DFT code, 8 runs (212 atoms): 84 to 215 s each on 16 vCPUs (AMD EPYC, AMD EPYC 9755, Intel Xeon, Intel Xeon 6975P-C).", "r²SCAN elastic band in our DFT code, 3 runs (212 atoms): 756 to 1,544 s each on 16 vCPUs (AMD EPYC).", "HSE06 relaxation in our DFT code (212 atoms): 328 s on 16 vCPUs (AMD EPYC).", "HSE06 single point with a search for lower states in our DFT code (212 atoms): 38 s on one H200.", "HSE06 relaxation of a reaction's end in our DFT code (212 atoms): 229 s on 16 vCPUs (AMD EPYC).", "HSE06 relaxation of a reaction's end in our DFT code (212 atoms): 17 s on one H100.", "HSE06 elastic band in our DFT code (212 atoms): 2,427 s on 32 vCPUs (AMD EPYC).", "HSE06 single point with a search for lower states in our DFT code, 3 runs (212 atoms): 621 to 811 s each on 32 vCPUs (AMD EPYC, Intel Xeon).", "HISS single point with a search for lower states in our DFT code, 3 runs (212 atoms): 778 to 1,644 s each on 32 vCPUs (AMD EPYC, Intel Xeon).", "HISS single point with a search for lower states in our DFT code (212 atoms): 64 s on one H100.", "RPBE single point with a search for lower states in our DFT code, 4 runs (212 atoms): 89 to 1,180 s each on 16 vCPUs (AMD EPYC, Intel Xeon).", "r²SCAN displacements of hydrogen in our DFT code, 3 runs (212 atoms): 215 to 642 s each on 16 vCPUs (AMD EPYC, Intel Xeon)."]}